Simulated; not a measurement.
{"formula": "InGaSe2", "space_group": "I4/mcm", "property": "Bader charges", "method": {"name": "r²SCAN+rVV10, with Bader's analysis of the density", "program": "our DFT code", "known_error": "In our tests on over 100 crystals, our DFT code's and VASP's mean charges of an element differed by 0.01 e in the median, and by about 0.3 e at most, in perchlorates, where our DFT code's match a calculation with all the electrons."}, "notes": ["A Bader charge is not an oxidation state: in a salt it's usually smaller, and in an alloy it also counts how the atoms share the space.", "Our own script averages the atoms' charges, and gives any maximum of the density on a bond between two like atoms of a non-metal or metalloid to those atoms.", "Electrons between the atoms, as in an electride, count as an atom's unless the density has a maximum there.", "The remaining notes are on the crystal's structure and ground state.", "A real form can lie above another if it is made at high pressure or temperature. DFT can also misrank two forms, as r²SCAN puts rutile above anatase, and hcp Co above bcc."], "caution": "The crystal's structure or ground state is in some doubt; see the notes after the results.", "structure": {"cell": {"a": 8.016, "c": 6.297}, "sites": [["In", "4a", 0, 0, 0.25], ["Ga", "4b", 0, 0.5, 0.25], ["Se", "8h", 0.1632, 0.6632, 0]], "relaxed_in": "r²SCAN+rVV10", "starting_structure": "a calculated one from the Materials Project"}, "values": {"mean_charges_e": {"In": 0.63, "Ga": 1.06, "Se": -0.85}, "mean_basin_volumes_Å3": {"In": 25.2, "Ga": 14.0, "Se": 31.0}}, "ground_state": {"method": "r²SCAN+rVV10", "program": "our DFT code", "energy_above_hull_meV_per_atom": 86, "magnetic_order": "none"}, "notes_on_the_results": {"notes": ["The remaining notes are on the crystal's structure and ground state.", "Another structure of this formula, one from the Materials Project in space group I4/mcm too but with its atoms arranged differently, lies 47 meV per atom below the crystal.", "The ground state's bands, in r²SCAN+rVV10, touch or overlap only slightly, and that functional can close a real gap."]}, "run_times": {"this_property": ["Our DFT code, r²SCAN+rVV10 single point with Bader charges (8 atoms, 8×8×8 k-mesh): 26 s on 4 vCPUs (AMD EPYC)."]}}